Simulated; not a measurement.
{"material": "AgMg(110) on Si-ended RuSi(111) (caesium chloride structure)", "family": "metal films on silicides and a germanide", "design": {"metal": "AgMg(110)", "substrate": "RuSi(111):Si"}, "interface": "AgMg(110) on Si-ended RuSi(111) (caesium chloride structure)", "metal_structure": "caesium chloride", "model": "A clean film on a clean face, at 0 K. It is strained to a common cell with at least six of its atoms to a layer, and never to a smaller one or a multiple of that, even where the two lattices match, so it usually meets the face at many different sites. The work of adhesion is the work to part them, or twice the metal's surface energy if that is less. The contact angle follows from it by the Young–Dupré equation.", "method": "r²SCAN+rVV10 with PAW at 450 eV, in the DFT code. The learned potential PET-MAD searched for the face's reconstruction and the film's placing, and DFT relaxed the lowest that it found, with the ceramic's lower half held and the film's outer layers rigid. There is no dipole correction. Each material's crystal and surface energy, and an insulator's band edges, were calculated once beforehand, and aren't among this design's timed runs.", "check_against_measurements": {"summary": "No measurement of wetting was found for these crystals, so the values are unchecked. On insulating oxides and halides, the same method's changes were 0.73 J/m² off, against 0.84 for predicting none.", "properties": {}}, "warnings": ["This face's ending names its highest atoms, or an ionic crystal's highest cation, which needn't make up its whole outer plane.", "The film is perfectly ordered, and none of its elements is let gather at a face. Its contact angle is only formal."], "work_of_adhesion_J_per_m2": 2.02, "work_to_part_J_per_m2": 2.02, "work_to_part_before_sides_relax_J_per_m2": 2.38, "work_to_part_by_PET_MAD_J_per_m2": 1.83, "given_back_as_sides_relax_J_per_m2": {"film": 0.22, "ceramic": 0.14}, "contact_angle_degrees": 32, "metal_surface_energy_J_per_m2": 1.09, "ceramic_surface_energy_mean_of_both_faces_J_per_m2": 2.55, "first_layer_above_highest_ceramic_atom_angstrom": 1.97, "first_layer_to_nearest_ceramic_atom": {"Ag–Ru": {"least_angstrom": 2.96, "mean_angstrom": 3.23, "film_atoms": 8, "film_atoms_near_the_least": 5, "near_means_within_angstrom": 0.35}, "Ag–Si": {"least_angstrom": 2.49, "mean_angstrom": 2.62, "film_atoms": 8, "film_atoms_near_the_least": 8, "near_means_within_angstrom": 0.35}, "Mg–Ru": {"least_angstrom": 2.77, "mean_angstrom": 3.02, "film_atoms": 8, "film_atoms_near_the_least": 6, "near_means_within_angstrom": 0.35}, "Mg–Si": {"least_angstrom": 2.55, "mean_angstrom": 2.67, "film_atoms": 8, "film_atoms_near_the_least": 8, "near_means_within_angstrom": 0.35}}, "in_the_top_angstrom_of_a_cell_of_the_bare_face": "1 Si and 1 Ru", "area_angstrom2": 117.2, "film_principal_strains": [0.006, -0.0474], "angle_as_laid_between_film_shortest_in_plane_bond_and_face_shortest_repeat_degrees": 8.9, "k_mesh": [3, 3, 1], "crystals": ["RuSi is indexed in Pm-3m, with a = 2.908 Å, as DFT relaxed it. It started from the Materials Project's entry mp-381, which PET-MAD relaxed first.", "AgMg is indexed in Pm-3m, with a = 3.288 Å, as DFT relaxed it. It started from the Crystallography Open Database's entry 1509456, which PET-MAD relaxed first."], "structure_relaxed_by_PET_MAD": {"cell_angstrom": [[8.225, 7.123, 0.0], [-8.225, 7.123, 0.0], [0.0, 0.0, 27.431]], "elements": ["Ru", "Ru", "Ru", "Ru", "Ru", "Ru", "Ru", "Ru", "Si", "Si", "Si", "Si", "Si", "Si", "Si", "Si", "Ru", "Ru", "Ru", "Ru", "Ru", "Ru", "Ru", "Ru", "Si", "Si", "Si", "Si", "Si", "Si", "Si", "Si", "Ru", "Ru", "Ru", "Ru", "Ru", "Ru", "Ru", "Ru", "Si", "Si", "Si", "Si", "Si", "Si", "Si", "Si", "Ru", "Ru", "Ru", "Ru", "Ru", "Ru", "Ru", "Ru", "Si", "Si", "Si", "Si", "Si", "Si", "Si", "Si", "Ru", "Ru", "Ru", "Ru", "Ru", "Ru", "Ru", "Ru", "Si", "Si", "Si", "Si", "Si", "Si", "Si", "Si", "Mg", "Mg", "Mg", "Mg", "Mg", "Mg", "Mg", "Mg", "Ag", "Ag", "Ag", "Ag", "Ag", "Ag", "Ag", "Ag", "Mg", "Mg", "Mg", "Mg", "Mg", "Mg", "Mg", "Mg", "Ag", "Ag", "Ag", "Ag", "Ag", "Ag", "Ag", "Ag", "Mg", "Mg", "Mg", "Mg", "Mg", "Mg", "Mg", "Mg", "Ag", "Ag", "Ag", "Ag", "Ag", "Ag", "Ag", "Ag", "Mg", "Mg", "Mg", "Mg", "Mg", "Mg", "Mg", "Mg", "Ag", "Ag", "Ag", "Ag", "Ag", "Ag", "Ag", "Ag"], "positions_angstrom": [[-0.0, 9.498, 5.5], [-6.169, 5.936, 5.5], [2.056, 5.936, 5.5], [4.113, 9.498, 5.5], [-2.056, 5.936, 5.5], [-4.113, 9.498, 5.5], [6.169, 5.936, 5.5], [-0.0, 2.374, 5.5], [-4.113, 7.123, 6.13], [-2.056, 10.685, 6.13], [-2.056, 3.562, 6.13], [-0.0, 7.123, 6.13], [2.056, 10.685, 6.13], [8.225, 7.123, 6.13], [2.056, 3.562, 6.13], [4.113, 7.123, 6.13], [-2.056, 8.311, 7.111], [-0.0, 11.872, 7.111], [-0.0, 4.749, 7.111], [2.056, 8.311, 7.111], [-4.113, 4.749, 7.111], [-6.169, 8.311, 7.111], [4.113, 4.749, 7.111], [6.169, 8.311, 7.111], [-0.0, 9.498, 7.823], [-6.169, 5.936, 7.823], [2.056, 5.936, 7.823], [4.113, 9.498, 7.823], [-2.056, 5.936, 7.823], [-4.113, 9.498, 7.823], [6.169, 5.936, 7.823], [0.0, 2.374, 7.823], [-4.113, 7.123, 8.686], [-2.056, 10.685, 8.686], [-2.056, 3.562, 8.686], [-0.0, 7.123, 8.686], [2.056, 10.685, 8.686], [0.0, 0.0, 8.686], [2.056, 3.562, 8.686], [4.113, 7.123, 8.686], [-2.043, 8.303, 9.518], [-0.002, 11.869, 9.459], [-0.006, 4.754, 9.486], [2.047, 8.315, 9.513], [-4.115, 4.763, 9.503], [-6.165, 8.301, 9.509], [4.119, 4.746, 9.504], [6.154, 8.303, 9.502], [0.002, 9.456, 10.352], [-6.156, 5.957, 10.323], [2.067, 5.957, 10.359], [4.1, 9.504, 10.366], [-2.049, 5.948, 10.349], [-4.096, 9.474, 10.37], [6.131, 5.956, 10.343], [-0.013, 2.343, 10.314], [-4.096, 7.148, 11.305], [-2.074, 10.646, 11.29], [-2.074, 3.561, 11.242], [0.028, 7.116, 11.293], [2.058, 10.696, 11.268], [-0.019, 0.008, 11.242], [2.08, 3.536, 11.206], [4.095, 7.108, 11.199], [-2.018, 8.269, 12.083], [-0.033, 11.862, 11.87], [0.04, 4.685, 11.945], [2.065, 8.334, 12.088], [-4.14, 4.814, 11.999], [-6.169, 8.327, 12.032], [4.093, 4.723, 12.02], [6.114, 8.309, 12.049], [0.036, 9.622, 12.805], [-6.334, 5.922, 12.713], [2.01, 5.91, 12.78], [4.155, 9.693, 12.797], [-1.973, 5.771, 12.755], [-4.032, 9.452, 12.803], [6.205, 5.862, 12.775], [-0.053, 2.302, 12.682], [-4.237, 14.566, 14.072], [2.81, 13.056, 15.086], [0.013, 11.869, 14.621], [-1.669, 16.455, 14.737], [-2.512, 21.18, 14.96], [1.862, 17.597, 14.118], [0.608, 21.817, 14.537], [4.818, 18.526, 14.714], [-1.933, 13.789, 15.144], [-3.41, 18.499, 14.81], [-5.851, 16.896, 14.744], [0.83, 14.958, 14.729], [-0.46, 19.135, 14.81], [3.667, 15.812, 15.14], [2.459, 19.911, 15.271], [6.773, 16.508, 14.906], [-3.852, 13.316, 17.261], [-4.953, 17.866, 17.236], [0.302, 9.801, 17.147], [-0.743, 14.435, 17.357], [-1.887, 18.677, 17.222], [2.206, 15.184, 17.352], [1.081, 19.618, 17.421], [5.339, 16.165, 17.328], [-3.017, 15.967, 17.072], [4.332, 13.44, 17.282], [1.169, 12.498, 17.248], [0.281, 17.036, 16.763], [-0.821, 21.48, 17.1], [3.187, 17.864, 17.12], [-5.931, 15.097, 17.068], [-1.707, 11.605, 17.015], [-4.437, 15.623, 19.606], [2.76, 12.952, 19.606], [-0.324, 12.061, 19.606], [-1.353, 16.513, 19.606], [-2.381, 20.966, 19.606], [1.732, 17.404, 19.606], [0.704, 21.856, 19.606], [4.816, 18.294, 19.606], [-2.381, 13.842, 19.606], [-3.409, 18.294, 19.606], [-6.494, 17.404, 19.606], [0.704, 14.732, 19.606], [-0.324, 19.185, 19.606], [3.788, 15.623, 19.606], [2.76, 20.075, 19.606], [6.873, 16.513, 19.606], [-3.923, 13.397, 21.931], [-4.951, 17.849, 21.931], [0.19, 9.835, 21.931], [-0.838, 14.287, 21.931], [-1.867, 18.739, 21.931], [2.246, 15.178, 21.931], [1.218, 19.63, 21.931], [5.33, 16.068, 21.931], [-2.895, 16.068, 21.931], [4.302, 13.397, 21.931], [1.218, 12.506, 21.931], [0.19, 16.959, 21.931], [-0.838, 21.411, 21.931], [3.274, 17.849, 21.931], [-5.979, 15.178, 21.931], [-1.867, 11.616, 21.931]]}, "structure_relaxed_by_DFT": {"cell_angstrom": [[8.225, 7.123, 0.0], [-8.225, 7.123, 0.0], [0.0, 0.0, 27.431]], "elements": ["Ru", "Ru", "Ru", "Ru", "Ru", "Ru", "Ru", "Ru", "Si", "Si", "Si", "Si", "Si", "Si", "Si", "Si", "Ru", "Ru", "Ru", "Ru", "Ru", "Ru", "Ru", "Ru", "Si", "Si", "Si", "Si", "Si", "Si", "Si", "Si", "Ru", "Ru", "Ru", "Ru", "Ru", "Ru", "Ru", "Ru", "Si", "Si", "Si", "Si", "Si", "Si", "Si", "Si", "Ru", "Ru", "Ru", "Ru", "Ru", "Ru", "Ru", "Ru", "Si", "Si", "Si", "Si", "Si", "Si", "Si", "Si", "Ru", "Ru", "Ru", "Ru", "Ru", "Ru", "Ru", "Ru", "Si", "Si", "Si", "Si", "Si", "Si", "Si", "Si", "Mg", "Mg", "Mg", "Mg", "Mg", "Mg", "Mg", "Mg", "Ag", "Ag", "Ag", "Ag", "Ag", "Ag", "Ag", "Ag", "Mg", "Mg", "Mg", "Mg", "Mg", "Mg", "Mg", "Mg", "Ag", "Ag", "Ag", "Ag", "Ag", "Ag", "Ag", "Ag", "Mg", "Mg", "Mg", "Mg", "Mg", "Mg", "Mg", "Mg", "Ag", "Ag", "Ag", "Ag", "Ag", "Ag", "Ag", "Ag", "Mg", "Mg", "Mg", "Mg", "Mg", "Mg", "Mg", "Mg", "Ag", "Ag", "Ag", "Ag", "Ag", "Ag", "Ag", "Ag"], "positions_angstrom": [[-0.0, 9.498, 5.5], [-6.169, 5.936, 5.5], [2.056, 5.936, 5.5], [4.113, 9.498, 5.5], [-2.056, 5.936, 5.5], [-4.113, 9.498, 5.5], [6.169, 5.936, 5.5], [-0.0, 2.374, 5.5], [-4.113, 7.123, 6.13], [-2.056, 10.685, 6.13], [-2.056, 3.562, 6.13], [-0.0, 7.123, 6.13], [2.056, 10.685, 6.13], [8.225, 7.123, 6.13], [2.056, 3.562, 6.13], [4.113, 7.123, 6.13], [-2.056, 8.311, 7.111], [-0.0, 11.872, 7.111], [-0.0, 4.749, 7.111], [2.056, 8.311, 7.111], [-4.113, 4.749, 7.111], [-6.169, 8.311, 7.111], [4.113, 4.749, 7.111], [6.169, 8.311, 7.111], [0.0, 9.498, 7.823], [-6.169, 5.936, 7.823], [2.056, 5.936, 7.823], [4.113, 9.498, 7.823], [-2.056, 5.936, 7.823], [-4.113, 9.498, 7.823], [6.169, 5.936, 7.823], [0.0, 2.374, 7.823], [-4.113, 7.123, 8.686], [-2.056, 10.685, 8.686], [-2.056, 3.562, 8.686], [0.0, 7.123, 8.686], [2.056, 10.685, 8.686], [0.0, 0.0, 8.686], [2.056, 3.562, 8.686], [4.113, 7.123, 8.686], [-2.043, 8.3, 9.504], [0.002, 11.872, 9.443], [-0.005, 4.757, 9.474], [2.052, 8.315, 9.5], [-4.113, 4.764, 9.492], [-6.168, 8.299, 9.495], [4.12, 4.752, 9.491], [6.152, 8.306, 9.496], [0.01, 9.451, 10.352], [-6.154, 5.967, 10.329], [2.075, 5.962, 10.363], [4.096, 9.503, 10.37], [-2.053, 5.95, 10.345], [-4.101, 9.482, 10.36], [6.13, 5.967, 10.35], [-0.014, 2.328, 10.319], [-4.092, 7.157, 11.209], [-2.069, 10.65, 11.218], [-2.077, 3.561, 11.198], [0.026, 7.115, 11.239], [2.063, 10.691, 11.212], [-0.016, 0.013, 11.21], [2.08, 3.543, 11.162], [4.092, 7.12, 11.185], [-2.016, 8.267, 12.045], [-0.022, 11.866, 11.835], [0.039, 4.679, 11.908], [2.065, 8.326, 12.089], [-4.146, 4.825, 11.97], [-6.154, 8.346, 12.029], [4.097, 4.732, 12.008], [6.102, 8.308, 12.06], [0.038, 9.628, 12.798], [-6.34, 5.944, 12.724], [1.977, 5.916, 12.778], [4.167, 9.718, 12.807], [-1.972, 5.761, 12.752], [-3.993, 9.476, 12.791], [6.211, 5.835, 12.763], [-0.061, 2.291, 12.688], [-4.259, 14.595, 14.099], [2.805, 13.014, 15.118], [0.009, 11.864, 14.609], [-1.65, 16.475, 14.762], [-2.497, 21.186, 14.95], [1.862, 17.582, 14.089], [0.66, 21.874, 14.599], [4.832, 18.526, 14.734], [-1.936, 13.807, 15.106], [-3.381, 18.522, 14.782], [-5.868, 16.978, 14.748], [0.845, 14.921, 14.757], [-0.417, 19.183, 14.824], [3.647, 15.784, 15.096], [2.472, 19.878, 15.251], [6.757, 16.517, 14.882], [-3.852, 13.324, 17.237], [-4.938, 17.889, 17.218], [0.296, 9.801, 17.088], [-0.742, 14.488, 17.318], [-1.86, 18.652, 17.191], [2.226, 15.17, 17.342], [1.091, 19.631, 17.399], [5.347, 16.165, 17.29], [-3.044, 15.961, 17.066], [4.373, 13.445, 17.271], [1.129, 12.5, 17.24], [0.377, 17.066, 16.68], [-0.818, 21.476, 17.107], [3.21, 17.859, 17.112], [-5.923, 15.109, 17.074], [-1.712, 11.628, 17.037], [-4.434, 15.631, 19.579], [2.763, 12.96, 19.579], [-0.322, 12.069, 19.579], [-1.35, 16.522, 19.579], [-2.378, 20.974, 19.579], [1.735, 17.412, 19.579], [0.706, 21.864, 19.579], [4.819, 18.302, 19.579], [-2.378, 13.85, 19.579], [-3.406, 18.302, 19.579], [-6.491, 17.412, 19.579], [0.706, 14.741, 19.579], [-0.322, 19.193, 19.579], [3.791, 15.631, 19.579], [2.763, 20.083, 19.579], [6.876, 16.522, 19.579], [-3.92, 13.405, 21.904], [-4.948, 17.857, 21.904], [0.192, 9.843, 21.904], [-0.836, 14.295, 21.904], [-1.864, 18.748, 21.904], [2.249, 15.186, 21.904], [1.22, 19.638, 21.904], [5.333, 16.076, 21.904], [-2.892, 16.076, 21.904], [4.305, 13.405, 21.904], [1.22, 12.515, 21.904], [0.192, 16.967, 21.904], [-0.836, 21.419, 21.904], [3.277, 17.857, 21.904], [-5.977, 15.186, 21.904], [-1.864, 11.624, 21.904]]}, "run_times": ["search of a film's placings with PET-MAD (144 atoms): 92 s on 16 vCPUs (AMD EPYC).", "r²SCAN+rVV10 relaxation of a slab, 5 runs (64 to 144 atoms): 86 to 951 s each on 16 vCPUs (AMD EPYC, Intel Xeon)."]}